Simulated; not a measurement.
{"formula": "Cu6ZrWS8", "space_group": "F-43m", "property": "elastic stiffness", "method": {"name": "r²SCAN, from the stresses under strains of about 1% with the atoms relaxed, at 0 K", "program": "dft", "known_error": "In our tests of r²SCAN on semiconductors and insulators without moments, the bulk modulus was typically 6% from the measured one (167 crystals), and the shear modulus 4%, mostly too high (57)."}, "notes": ["The constants are the independent ones, in Voigt's notation.", "The first three moduli are a polycrystal's, as Hill's means of Reuss's and Voigt's bounds, and they give the sound speeds and the Debye temperature. The hydrostatic bulk modulus is a single crystal's, in the limit of zero pressure. The minimum conductivity is Cahill's estimate of what vibrations alone would carry in the same solid fully disordered, at high temperature, and isn't the crystal's.", "An elastically stable crystal can still have unstable vibrations.", "The values leave out spin–orbit coupling.", "The remaining notes are on the crystal's structure and ground state.", "r²SCAN puts Cu's and Ag's filled d levels too high, so such a compound's gap is typically 0.6 to 1.1 eV too narrow, and can close."], "structure": {"cell": {"a": 10.996}, "sites": [["Cu", "24f", 0.2539, 0, 0], ["Zr", "4a", 0, 0, 0], ["W", "4b", 0.5, 0.5, 0.5], ["S", "16e", 0.1258, 0.1258, 0.1258], ["S", "16e", 0.6185, 0.6185, 0.6185]], "relaxed_in": "r²SCAN", "starting_structure": "a calculated one, made by putting other elements into a structure from the Materials Project or the Crystallography Open Database and relaxing it with the learned potential PET-OMat"}, "values": {"bulk_modulus_GPa": 42.7, "shear_modulus_GPa": 27.0, "young_modulus_GPa": 66.9, "poisson_ratio": 0.24, "elastically_stable": true, "elastic_constants_GPa": {"C11": 98.7, "C12": 14.7, "C44": 19.9}, "density_g_per_cm3": 4.56, "hydrostatic_bulk_modulus_GPa": 42.7, "bulk_modulus_bounds_GPa": [42.7, 42.7], "shear_modulus_bounds_GPa": [25.2, 28.7], "universal_anisotropy_index": 0.7, "bulk_over_shear_modulus": 1.58, "young_moduli_along_x_y_z_GPa": [94.9, 94.9, 94.9], "linear_compressibilities_along_x_y_z_per_TPa": [7.81, 7.81, 7.81], "longitudinal_sound_speed_km_per_s": 4.15, "transverse_sound_speed_km_per_s": 2.43, "mean_sound_speed_km_per_s": 2.7, "debye_temperature_K": 292, "minimum_lattice_thermal_conductivity_W_per_m_K": 0.66}, "ground_state": {"method": "r²SCAN", "program": "dft", "energy_above_hull_meV_per_atom": 32, "magnetic_order": "none"}, "run_times": {"this_property": ["r²SCAN relaxation in a fixed cell for the elastic constants, 2 runs (16 atoms, 4×4×4 k-mesh, 5 steps): 23 s each on 16 vCPUs (AMD EPYC).", "r²SCAN relaxation in a fixed cell for the elastic constants (16 atoms, 4×4×4 k-mesh, 2 steps): 16 s on 4 vCPUs (AMD EPYC).", "Together these used 13 vCPU-minutes."]}}